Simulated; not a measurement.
{"formula": "Hf6RhAs2", "space_group": "P-62m", "property": "relaxed structure and formation energy", "method": {"name": "r²SCAN", "program": "dft", "known_error": "On compounds other than oxides and halides in our tests, it missed measured formation enthalpies by 0.06 eV per atom and volumes by 1.6% on average. Its competing phases and elements may have used any of our builds. Put on one zero, their energies agreed within 0.13 meV per atom in nine of ten, but about one magnetic run in fifty ended in another state."}, "notes": ["A learned potential took the relaxation's first steps, and DFT finished it. No distortion of lower symmetry was looked for, except any that an order of spins or orbitals brings, so the crystal may be unstable against one.", "The values with spin–orbit coupling rest on a further run, with no atom moved. All the others leave it out.", "The hull is built from a list of measured and predicted phases of these elements, in the same method. Most of those were relaxed by a learned potential and then loosely by DFT, which in a few left the potential's cell as it was.", "In our tests the cohesive energies of 22 transition metals missed by 0.4 eV per atom on average, and a compound carries its elements' errors in proportion.", "The states at the Fermi level are averaged over about 0.1 eV.", "A label such as Hf1 counts that element's sites, in the structure's order.", "The formation energy is relative to hcp Hf, fcc Rh and black As (not its usual form).", "Our list of phases has no other structure of this formula, so none was compared."], "structure": {"cell": {"a": 7.517, "c": 3.537}, "sites": [["Hf", "3f", 0.4105, 0, 0], ["Hf", "3g", 0.7439, 0, 0.5], ["Rh", "1a", 0, 0, 0], ["As", "2d", "1/3", "2/3", 0.5]], "relaxed_in": "r²SCAN", "before_relaxation": {"source": "a calculated one from the Open Quantum Materials Database", "space_group": "P-62m", "cell": {"a": 7.553, "c": 3.527}, "sites": [["Hf", "3f", 0.4094, 0, 0], ["Hf", "3g", 0.7426, 0, 0.5], ["Rh", "1a", 0, 0, 0], ["As", "2d", "1/3", "2/3", 0.5]]}}, "values": {"formation_energy_eV_per_atom": -0.8, "energy_above_hull_meV_per_atom": 32, "cohesive_energy_eV_per_atom": 6.28, "band_gap_eV": 0.0, "states_at_fermi_level_per_eV_per_atom": 0.52, "unenhanced_sommerfeld_coefficient_mJ_per_K2_per_mol_of_atoms": 1.24, "density_g_per_cm3": 12.7, "volume_Å3_per_atom": 19.23, "magnetic_order": "none", "formation_energy_with_spin_orbit_eV_per_atom": -0.802, "band_gap_with_spin_orbit_eV": 0.0, "states_at_fermi_level_with_spin_orbit_per_eV_per_atom": 0.54, "dimensions_of_bonding": 3, "is_polar": false, "nearest_neighbours_Å": {"Hf–Rh": 2.61, "Hf–As": 2.84}, "neighbours": {"Hf1": "4 As at 2.88 Å, 8 Hf (2 at 3.07, 4 at 3.23 and 2 at 3.54 Å) and 1 Rh at 3.09 Å", "Hf2": "2 Rh at 2.61 Å, 2 As at 2.84 Å and 10 Hf at 3.07 to 3.54 Å", "Rh": "9 Hf (6 at 2.61 and 3 at 3.09 Å)", "As": "9 Hf (3 at 2.84 and 6 at 2.88 Å)"}, "shortest_distances_of_other_pairs_Å": {"Rh–Rh": 3.54}, "lowest_mixture_of_other_formulas": [{"formula": "Hf3As", "space_group": "C2/c", "share_of_atoms": 0.444, "formation_energy_eV_per_atom": -0.719, "structure_is_from": "the Materials Project"}, {"formula": "Hf2As", "space_group": "Pnnm", "share_of_atoms": 0.333, "formation_energy_eV_per_atom": -0.904, "structure_is_from": "the Materials Project"}, {"formula": "HfRh", "space_group": "Cmcm", "share_of_atoms": 0.222, "formation_energy_eV_per_atom": -0.946, "structure_is_by_analogy": true}], "energy_above_that_mixture_meV_per_atom": 32}, "notes_on_the_results": {"notes": ["Through its 4 As, Hf1 shares edges with 8 Hf, and corners with 16 Hf (Hf–As–Hf 69 to 142°). Through its 2 As, Hf2 shares edges with 2 Hf, and corners with 12 Hf (Hf–As–Hf 69 to 142°). That count leaves out Rh.", "No lower state came from starting with parallel spins."]}, "run_times": {"relaxation_and_ground_state": ["The learned potential PET-MAD, first guess at the structure, which DFT may not use (9 atoms): 11 s on 4 vCPUs (AMD EPYC).", "r²SCAN single point, 5 runs (9 atoms): from 19 s (250 k-points, light settings) to 48 s (250 k-points, spin-polarised, light settings) on 4 vCPUs (Intel Xeon), summing to 3.3 min.", "r²SCAN relaxation (9 atoms, 275 k-points, 6 steps): 45 s on 4 vCPUs (Intel Xeon).", "r²SCAN relaxation (9 atoms, 686 k-points, 4 steps): 16 s on 16 vCPUs (AMD EPYC).", "r²SCAN single point with band energies (9 atoms, 297 k-points, bands at 140 k-points): 12 s on 16 vCPUs (AMD EPYC).", "r²SCAN single point with density of states (9 atoms, 128 k-points, 1,024-point k-mesh for the density of states): 35 s on 4 vCPUs (Intel Xeon).", "r²SCAN+SOC single point with density of states (9 atoms, 128 k-points, 1,024-point k-mesh for the density of states): 55 s on 16 vCPUs (Intel Xeon).", "Together these used 41 vCPU-minutes."]}}